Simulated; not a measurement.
{"formula": "Ag2CdGeTe4", "space_group": "I-4", "property": "lattice thermal conductivity", "of": {"temperature_K": 600}, "method": {"name": "the phonons' Boltzmann equation with three-phonon, four-phonon and isotope scattering, and wave-like tunnelling between branches, on forces from r²SCAN+rVV10", "program": "The DFT code, phono3py 4.13 and FourPhonon 1.3, with our own scripts for the force constants", "known_error": "In our tests near 300 K, some in PBEsol, crystals that were too anharmonic for this method or had imaginary modes came out at 0.3 to 4 times the measured value."}, "notes": ["The crystal is taken as perfectly ordered, and any mixing of its elements on one kind of site, as in a solid solution, would usually lower the conductivity, and greatly if their masses differ widely.", "An element's sites are numbered in the order in which the structure lists them.", "Wavevectors q are in the reciprocal axes of the conventional cell.", "The values leave out spin–orbit coupling.", "The remaining notes are on the crystal's structure and ground state.", "The ground state's two gaps alone don't show whether spin–orbit coupling has inverted the bands.", "r²SCAN+rVV10 puts Cu's and Ag's filled d levels too high, so such a compound's gap is typically 0.6 to 1.1 eV too narrow, and can close.", "With spin–orbit coupling a gap in r²SCAN+rVV10 is usually too narrow, unless the bands are inverted, so it needn't be nearer the real one than the gap without."], "caution": "Some of these results are doubtful; see the notes after them.", "structure": {"cell": {"a": 6.387, "c": 12.422}, "sites": [["Ag", "2a", 0, 0, 0], ["Ag", "2c", 0, 0.5, 0.25], ["Cd", "2b", 0, 0, 0.5], ["Ge", "2d", 0, 0.5, 0.75], ["Te", "8g", 0.2334, 0.2579, 0.8699]], "relaxed_in": "r²SCAN+rVV10", "starting_structure": "a calculated one, made by putting other elements into a structure from the Materials Project or the Crystallography Open Database and relaxing it with the learned potential PET-OMat"}, "values": {"conductivity_W_per_m_K": null}, "ground_state": {"method": "r²SCAN+rVV10", "program": "dft", "energy_above_hull_meV_per_atom": 6, "magnetic_order": "none"}, "notes_on_the_results": {"notes": ["The conductivity isn't settled, since in displacements as large as thermal motion's at 600 K the cubic forces are 33.0% of the harmonic ones, and we trust force constants of the lattice at rest only up to 30%. The fitted force constants give no imaginary phonon.", "Its phonons' widths are on average 13.4% of their frequencies, where we trust this perturbation theory only up to 8%. Without four-phonon scattering, whose calculated rates are unsure once they are so high, the mean width would be 8.1%. The solution itself came to 0.43 W/(m K), as a mean over directions. That and the figures below may be far off, and count as no values. In our tests, crystals that were too anharmonic mostly came out at 0.4 to 0.9 times their measured conductivities, but CuI at 4 times. The force constants were fitted to the forces in 178 randomly displaced supercells, with Born charges found by perturbation theory with r²SCAN.", "By direction, the solution came to 0.43 W/(m K) in the plane of a and b, and 0.41 along c.", "The heat capacity is 1.30 MJ/(m³ K). In displacements as large as classical thermal motion's, the cubic forces are 33% of the harmonic ones. The strongest bonds set that figure, which says little of a loosely held atom. Over all the modes, most of which carry little heat, the phonons' widths are on average 13.4% of their frequencies, and would be 8.1% without four-phonon scattering. Four-phonon collisions make 40% of the scattering of those that carry the heat.", "Half of the heat is carried by phonons below 18 cm⁻¹, and nine tenths below 74, in a spectrum that reaches 222 and whose widest gap runs from 162 to 209. Half is carried by free paths of over 11 nm, in modes that hold 0.52% of the heat capacity. Half is carried by phonons that are faster than 1.5 km/s, and half by those that live longer than 6.3 ps. These medians follow whichever modes still carry the heat, so more scattering can raise them.", "By frequency, in steps of 10 cm⁻¹ from zero, the shares of the heat are 22, 31, 13, 7, 6, 3, 6, 4 and 4%, with 4% above 90. By branch, counted from the lowest at each wavevector, the first 6 carry 29, 27, 5, 3, 9 and 6%, and the other 18 together 22%.", "These are the 8 modes with the largest shares of the heat on this mesh of 1,210 wavevectors, each with its number of equivalent wavevectors, its frequency, speed and lifetime, and their joint share: branch 2 at q = (1/11, 0, 0), ×4, 8 cm⁻¹, 1.7 km/s, 66 ps, 6.3%; branch 1 at q = (1/11, 0, 1/5), ×8, 8 cm⁻¹, 1.1 km/s, 58 ps, 4.5%; branch 2 at q = (1/11, 0, 1/5), ×8, 13 cm⁻¹, 1.7 km/s, 24 ps, 4.1%; branch 2 at q = (1/11, 1/11, 0), ×4, 12 cm⁻¹, 1.7 km/s, 44 ps, 3.9%; branch 1 at q = (1/11, 0, 0), ×4, 8 cm⁻¹, 1.6 km/s, 44 ps, 3.7%; branch 1 at q = (0, 0, 1/5), ×2, 9 cm⁻¹, 1.6 km/s, 47 ps, 2.4%; branch 2 at q = (0, 0, 1/5), ×2, 9 cm⁻¹, 1.6 km/s, 47 ps, 2.4%; branch 1 at q = (1/11, 1/11, 0), ×4, 8 cm⁻¹, 1.1 km/s, 61 ps, 2.3%. The modes nearest Γ also stand for the longer waves that the mesh misses, so their shares, and those of the lowest frequencies, depend on the mesh. The four-phonon rates are sampled at random, so the lifetime and share of a mode that is scattered mostly that way can be far off.", "It would be 77% higher without four-phonon scattering, the same with one isotope of each element, and the same by relaxation times, which treat every collision as resisting the flow. Tunnelling between modes gives 32% of it, or 0.14 W/(m K), which is left out of the shares of the heat above. Our own correction for the longest sound waves, which phono3py's mesh samples poorly, gives 10% of the conductivity. In grains of 100 nm, whose walls scatter every phonon, it is 0.37 W/(m K), or 86% as much. Of the heat in those grains, tunnelling aside, half is carried below 24 cm⁻¹ and nine tenths below 80, and the lowest three branches carry 53%. With the bulk crystal's tunnelling, the conductivity within such a grain is 0.38 W/(m K) along a, 0.38 along b and 0.35 along c. Tunnelling isn't calculated again for the mean values without four-phonon scattering, with one isotope of each element and in grains, but is held at 0.14 W/(m K).", "By the fitted force constants, the lowest optical mode at Γ is 20 cm⁻¹, moving the atoms mostly perpendicular to c, with 48% of its kinetic energy on Ag (29% on Ag2 and 19% on Ag1), 41% on Te and 10% on Cd; and the lowest mode of the waves that double the cell, at the zone-boundary point q = (0, 0, 1), is 21 cm⁻¹, with 52% of its kinetic energy on Ag (32% on Ag2 and 20% on Ag1) and 43% on Te. Under 40 cm⁻¹ the fit can be off by tens of cm⁻¹, and can hide a weak instability.", "At 600 K its phonons are strongly damped. Heat then also shifts their frequencies, which is left out, and can change the value by a third or more.", "A separate calculation of its harmonic spectrum, by frozen waves, found no imaginary mode at its own wavevectors."]}, "run_times": {"this_property": ["Drawing of randomly displaced supercells: 1 s on 4 vCPUs (AMD EPYC).", "r²SCAN+rVV10 single point, 182 runs: from 13 s (24 atoms, 16 k-points) to 90 s (40 atoms, 60 k-points) on 16 vCPUs (AMD EPYC), summing to 89 min.", "r²SCAN DFPT permittivity and Born charges with their ground state (8 atoms, 144 k-points, further k-points of its own for the field's response): 75 s on 16 vCPUs (AMD EPYC).", "phono3py and FourPhonon, phonon Boltzmann transport with three-phonon scattering and randomly sampled four-phonon processes, after a fit of force constants to given forces (8 atoms, 1,210 three-phonon q-points): 2.9 min on 16 vCPUs (AMD EPYC).", "Together these used 25 vCPU-hours."]}}